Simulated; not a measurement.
{"formula": "Ba3AlHO4", "space_group": "Pnma", "property": "refractive index and optical absorption", "method": {"name": "r²SCAN by independent particles, moved to HSE06's gap, without excitons, local fields, phonons or spin–orbit coupling", "program": "dft", "known_error": "In our tests on 54 crystals with direct gaps over 1.2 eV, it missed the refractive index measured below the gap by 3% on average, while Abbe numbers were about a quarter too high, and absorption near the edge was often only half the measured."}, "notes": ["The remaining notes are on the crystal's structure and ground state.", "The gap in r²SCAN is typically 20 to 30% too narrow, by our tests."], "structure": {"cell": {"a": 10.483, "b": 8.173, "c": 7.255}, "sites": [["Ba", "4c", 0.0363, 0.25, 0.0982], ["Ba", "8d", 0.1649, 0.0256, 0.602], ["Al", "4c", 0.396, 0.25, 0.8105], ["O", "4c", 0.2316, 0.25, 0.8703], ["O", "4c", 0.4879, 0.25, 0.0163], ["O", "8d", 0.0725, 0.5659, 0.1944], ["H", "4c", 0.2696, 0.25, 0.3391]], "relaxed_in": "r²SCAN", "starting_structure": "a measured one from the Crystallography Open Database"}, "values": {"refractive_index_at_long_wavelengths": 1.88, "electronic_permittivity": 3.55, "refractive_index_at_589_nm": 1.92, "refractive_index_at_589_nm_by_polarisation": {"along a": 1.92, "along b": 1.93, "along c": 1.91}, "birefringence_at_long_wavelengths": 0.02, "birefringence_at_589_nm": 0.021, "abbe_number": 34, "onset_of_direct_absorption_at_1_per_μm_eV": 5.31, "onset_above_band_gap_eV": 0.0, "onset_of_direct_absorption_at_10_per_μm_eV": 5.63, "direct_absorption_at_589_nm_per_μm": 0, "efficiency_of_an_ideal_solar_cell_0.5_μm_thick_by_direct_absorption_percent": 0.0}, "ground_state": {"method": "r²SCAN", "program": "dft", "energy_above_hull_meV_per_atom": 0, "magnetic_order": "none"}, "notes_on_the_results": {"notes": ["Every transition is moved up by 0.73 eV, which makes the least direct gap 5.31 eV, as in HSE06. That is also its band gap.", "The transition across r²SCAN's least direct gap, at Γ, is weak: its Kane energy 2|p|²/m is 0.93 eV, as a mean over polarisations (0.00 along a, 2.8 along b and 0.00 along c). The first transition at that point whose mean Kane energy is 1 eV or more lies 0.52 eV higher.", "Some polarisation reaches 1 per μm at 5.31 eV, and at 5.57 eV all of them do, a spread of 0.26 eV. By axis, it is first reached at 5.57 eV along a, 5.31 eV along b and 5.46 eV along c.", "Up to 12 eV, the mean ε₂, smoothed, has a peak of 4.5 at 8.1 eV.", "The onsets share the error of HSE06's gap. In our tests on crystals other than halides to which it gave 4 to 6 eV, HSE06 missed 14 measured band gaps by 0.4 eV on average, nearly always too narrow, and 28 edges of absorption by as much, either way."]}, "run_times": {"this_property": ["HSE06 single point with band energies (36 atoms, 12 k-points, bands at 7 k-points): 53 s on 16 vCPUs (AMD EPYC).", "r²SCAN single point with independent-particle optics, 2 runs (36 atoms, 36 k-points): 18 s (1 k-point for the optics, 135 empty bands) and 12 min (184 empty bands) on 16 vCPUs (AMD EPYC).", "Together these used 3.4 vCPU-hours."]}}